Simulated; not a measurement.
{"formula": "Ce6Mg23Sb", "space_group": "Fm-3m", "property": "relaxed structure and formation energy", "method": {"name": "r²SCAN", "program": "dft", "known_error": "On alloys and other crystals with few anions or none in our tests, it missed measured formation enthalpies by 0.05 eV per atom and volumes by 1.5% on average. Its competing phases and elements may have used any of our builds. Put on one zero, their energies agreed within 0.13 meV per atom in nine of ten, but about one magnetic run in fifty ended in another state."}, "notes": ["A learned potential took the relaxation's first steps, and DFT finished it. No distortion of lower symmetry was looked for, except any that an order of spins or orbitals brings, so the crystal may be unstable against one.", "The hull is built from a list of measured and predicted phases of these elements, in the same method. Most of those were relaxed by a learned potential and then loosely by DFT, which in a few left the potential's cell as it was.", "The states at the Fermi level are averaged over about 0.1 eV.", "A label such as Mg1 counts that element's sites, in the structure's order.", "The formation energy is relative to fcc Ce, hcp Mg and rhombohedral Sb.", "Our list of phases has no other structure of this formula, so none was compared.", "r²SCAN leaves the 4f electron of trivalent Ce at the Fermi level, which can make an insulator a metal. A partly filled 4f shell has several states in r²SCAN, and a calculation can end in one that is up to 0.1 eV per atom above the lowest.", "r²SCAN can give a metal moments that are too large, or that the real one lacks, and can choose the wrong order.", "The moment on Ce is the spin alone, without the orbital moment, which opposes the spin and is usually larger."], "caution": "Some of these results are doubtful; see the notes after them.", "values": {"formation_energy_eV_per_atom": -0.168, "energy_above_hull_meV_per_atom": 0, "cohesive_energy_eV_per_atom": 2.36, "band_gap_eV": 0.0, "states_at_fermi_level_per_eV_per_atom": 0.71, "unenhanced_sommerfeld_coefficient_mJ_per_K2_per_mol_of_atoms": 1.67, "density_g_per_cm3": 3.23, "volume_Å3_per_atom": 26.08, "magnetic_order": "ferrimagnetic", "kind_of_order_is_decided_in_this_method": false, "net_moment_μB_per_formula_unit": 2.63, "dimensions_of_bonding": 3, "is_polar": false, "nearest_neighbours_Å": {"Mg–Mg": 2.99, "Ce–Sb": 3.16}, "neighbours": {"Ce": "1 Sb at 3.16 Å and 12 Mg (4 at 3.47, 4 at 3.60 and 4 at 3.69 Å)", "Mg1": "8 Mg at 3.12 Å [cube]", "Mg2": "8 Mg (4 at 2.99 and 4 at 3.18 Å) and 4 Ce at 3.69 Å [icosahedron]", "Mg3": "10 Mg (7 at 3.12 to 3.18 and 3 at 3.61 Å) and 3 Ce at 3.47 Å", "Mg4": "9 Mg (3 at 2.99, 3 at 3.17 and 3 at 3.27 Å) and 3 Ce at 3.60 Å [icosahedron]", "Sb": "6 Ce at 3.16 Å [octahedron]"}, "lowest_mixture_of_other_formulas": [{"formula": "Ce5Mg41", "space_group": "I4/m", "share_of_atoms": 0.676, "formation_energy_eV_per_atom": -0.053, "structure_is_from": "the Materials Project"}, {"formula": "CeMg2", "space_group": "Fd-3m", "share_of_atoms": 0.246, "formation_energy_eV_per_atom": -0.066, "structure_is_from": "the Materials Project"}, {"formula": "Ce4Sb3", "space_group": "I-43d", "share_of_atoms": 0.078, "formation_energy_eV_per_atom": -1.253, "structure_is_from": "the Materials Project"}], "energy_above_that_mixture_meV_per_atom": -19}, "measured": ["Measured at 298 K: a = 14.628 Å (Wrubl et al., Inorganic Chemistry, 2015; COD 4344477). The relaxed volume is the same. In the measured cell, the relaxed fractional coordinates put every atom within 0.05 Å of its measured place.", "Measured: volume 26.08 Å³/atom (298 K, diffraction)."], "structure": {"cell": {"a": 14.627}, "sites": [["Ce", "24e", 0.284, 0, 0], ["Mg", "4a", 0, 0, 0], ["Mg", "24d", 0, 0.25, 0.25], ["Mg", "32f", 0.1232, 0.1232, 0.1232], ["Mg", "32f", 0.3291, 0.3291, 0.3291], ["Sb", "4b", 0.5, 0.5, 0.5]], "relaxed_in": "r²SCAN", "before_relaxation": {"source": "a measured one from the Crystallography Open Database", "space_group": "Fm-3m", "cell": {"a": 14.628}, "sites": [["Ce", "24e", 0.2829, 0, 0], ["Mg", "4a", 0, 0, 0], ["Mg", "24d", 0, 0.25, 0.25], ["Mg", "32f", 0.1214, 0.1214, 0.1214], ["Mg", "32f", 0.3284, 0.3284, 0.3284], ["Sb", "4b", 0.5, 0.5, 0.5]]}}, "notes_on_the_results": {"notes": ["The relaxed crystal is itself among the listed phases, one from the Materials Project, and the Materials Project or the COD lists a sample in its space group.", "The magnetic order is undecided, since the lowest states are too close to rank with confidence.", "Its bands and formation energy have no values with spin–orbit coupling, since the run with it ended with other moments than the run without, which may or may not be the coupling's doing. Those runs have no gap, with the coupling or without it."]}, "run_times": {"relaxation_and_ground_state": ["r²SCAN single point (30 atoms, 16 k-points, spin-polarised): 84 s on 4 vCPUs (AMD EPYC).", "r²SCAN single point, 17 runs (spin-polarised): from 43 s to 31 min (both of those: 30 atoms, 128 k-points) on 16 vCPUs (AMD EPYC), summing to 1.8 h.", "r²SCAN relaxation (30 atoms, 4×4×4 k-mesh, spin-polarised, 5 steps): 2.9 min on 16 vCPUs (AMD EPYC).", "r²SCAN single point (30 atoms, 4×4×4 k-mesh, light settings): 19 s on 4 vCPUs (AMD EPYC).", "r²SCAN single point with band energies (30 atoms, 5×5×5 k-mesh, bands at 59 k-points, spin-polarised): 3.0 min on 16 vCPUs (AMD EPYC).", "r²SCAN single point with density of states (30 atoms, 3×3×3 k-mesh, 6×6×6 k-mesh for the density of states, spin-polarised): 94 s on 16 vCPUs (AMD EPYC).", "r²SCAN+SOC single point with density of states (30 atoms, 3×3×3 k-mesh, 6×6×6 k-mesh for the density of states): 34 min on 16 vCPUs (AMD EPYC).", "Together these used 40 vCPU-hours."]}}